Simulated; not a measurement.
{"formula": "BaCaCuF7", "space_group": "P2_1/c", "property": "effective masses", "method": {"name": "r²SCAN without spin–orbit coupling or phonons, as the bare bands' conductivity masses, averaged over each edge's carriers at 300 K", "program": "The DFT code and BoltzTraP2 26.3.1"}, "notes": ["A carrier's mass is the harmonic mean over directions.", "The distance to the next band is the least at one k-point, among the states within 0.1 eV of the edge.", "The moments are held in their order, which a real crystal may have lost at 300 K. Another order, even of nearly the same energy, can halve or double a heavy mass.", "Values are capped at 50 mₑ. A heavier mass is only rough, and the interpolation's noise can make it far too light.", "Coordinates of k are in the reciprocal axes of the conventional cell.", "The remaining notes are on the crystal's structure and ground state.", "r²SCAN can choose the wrong magnetic order, or give one to a crystal that really has none."], "caution": "Some of these results are doubtful; see the notes after them.", "structure": {"cell": {"a": 5.482, "b": 10.864, "c": 9.375, "beta": 92.11}, "sites": [["Ba", "4e", 0.2319, 0.1527, 0.4809], ["Ca", "4e", 0.225, 0.5769, 0.3621], ["Cu", "4e", 0.3085, 0.655, 0.6974], ["F", "4e", 0.0305, 0.7321, 0.7739], ["F", "4e", 0.1124, 0.5268, 0.1438], ["F", "4e", 0.1424, 0.5214, 0.6087], ["F", "4e", 0.2294, 0.7406, 0.5275], ["F", "4e", 0.3995, 0.5562, 0.8534], ["F", "4e", 0.4134, 0.1048, 0.9055], ["F", "4e", 0.5036, 0.7126, 0.2718]], "relaxed_in": "r²SCAN", "starting_structure": "a calculated one from the Alexandria database"}, "values": {"electron_mass_mₑ": 32, "electron_masses_by_direction_mₑ": {"along a": 12, "normal to the ab plane": "over 50", "along b": "over 50"}, "electron_density_of_states_mass_mₑ": 16, "effective_density_of_conduction_states_at_300_K_per_cm3": 1.6e+21, "conduction_bottom_at": "zone-boundary point k = (0.5, 0.5, 0)", "distance_to_the_next_conduction_band_of_its_spin_eV": 0.0, "hole_mass_mₑ": 21, "hole_masses_by_direction_mₑ": {"at 6° from a": 10, "at 6° from the normal to the ab plane": 27, "along b": "over 50"}, "hole_density_of_states_mass_mₑ": 14, "effective_density_of_valence_states_at_300_K_per_cm3": 1.3e+21, "valence_top_at": "Γ", "distance_to_the_next_valence_band_of_its_spin_eV": 0.0}, "ground_state": {"method": "r²SCAN", "program": "dft", "energy_above_hull_meV_per_atom": 16, "magnetic_order": "antiferromagnetic"}, "notes_on_the_results": {"notes": ["Electrons, whose edge lies at the zone-boundary point k = (0.5, 0.5, 0): 11.8 mₑ along a, 100 normal to the ab plane and 5500 along b, with a harmonic mean of 31.7. Their density-of-states mass, with all bands and valleys, is 16.0 mₑ. At the edge's own wavevector, the next band of its spin lies 0.03 eV higher. Among the states within 0.1 eV of the edge, that vertical distance falls to zero.", "Holes, whose edge lies at Γ: 10.4 mₑ at 6° from a, 26.7 at 6° from the normal to the ab plane and 150 along b, with a harmonic mean of 21.4. Their density-of-states mass, with all bands and valleys, is 13.7 mₑ. At the edge's own wavevector, the next band of its spin lies 0.05 eV lower. Among the states within 0.1 eV of the edge, that vertical distance falls to zero.", "HSE06 puts the valence top at zone-boundary point k = (0, 0.5, 0.5), so the holes' masses may differ from these.", "The gap of these bands, 1.89 eV, is well under HSE06's, 3.62, but HSE06 can overstate the gaps of such compounds, so either may be the nearer.", "The remaining notes are on the crystal's structure and ground state.", "Without a U, the gap in r²SCAN of a compound with moments on an open d shell can be several times too narrow."], "on_the_method": {"known_error": "We have no test on magnets or on bands as narrow as its electrons' and holes', whose masses depend strongly on the functional, and whose real carriers often hop as small polarons."}}, "run_times": {"this_property": ["r²SCAN single point with band energies, 6 runs (40 atoms, 72 k-points, spin-polarised): from 1.7 min (bands at 38 k-points) to 14 min (bands at 160 k-points) on 16 vCPUs, summing to 32 min.", "BoltzTraP2, band interpolation and Boltzmann transport (40 atoms, 36 bands, 96 irreducible k-points): 7 s on 4 vCPUs (Intel Xeon).", "Together these used 8.5 vCPU-hours."]}}